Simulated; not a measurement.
{"material": "amorphous SiO₂/largely crystalline HfO₂ with an oxide layer of 75% Nb and 25% B", "family": "dipole layers between amorphous silica and largely crystalline hafnia", "design": {"dopant": "Nb", "codopant": "B", "share": 25}, "added_cations_1e14_per_cm2": {"B": 1.81, "Nb": 5.44}, "method": "Learned potentials made this structure. NEP89 quenched the two films, and PET-MAD relaxed them, and then, with every mass set to 25 u, melted the middle of the stack at 5000 K, held it at 3200 K for 4.5 ps, cooled it to 1400 K in 9 ps and then to 100 K, and relaxed it. r²SCAN at 500 eV (PAW, Γ point, dipole correction) then relaxed it for up to 12 steps, towards 0.12 eV/Å. Atoms tagged 0 stayed where the potentials put them, and those tagged 2 moved as one body. The undoped stacks' and crystalline oxides' values were calculated beforehand in the DFT code, with the same PAW files. A threshold shift is the vacuum step of a blank, which is the same stack with a layer of HfO₂, less this stack's.", "check_against_measurements": "This method missed its check: for six elements, differences between mean shifts were 0.32 V off, where 0.25 was allowed and predicting no change gives 0.44. That supports a large change's direction, and not its size. The other quantities are unchecked. No measured shift was compared for B. No measured shift was compared for Nb.", "limits": "There is no silicon channel, gate metal or fixed charge, and the layer was put at the interface by hand. The potentials have no explicit long-range electrostatics. PET-MAD's energies favour large dipoles more than r²SCAN's do, so it probably exaggerates differences between layers. The slab's free faces can set its gap. The melt's height is fixed by an assumed volume for each oxide, which the added thickness mostly repeats.", "note": "This is one small glass. Its step scatters from glass to glass by 0.6 to 1.2 V, depending on the layer, so only the mean of many is a prediction. A state's shares are as the DFT code divides it among the atoms, and another division would give other shares.", "zero_of_the_shifts": "The blank only adds HfO₂ to HfO₂, which should shift nothing, yet its vacuum step lies 0.26 ± 0.05 V from that of the stack with no layer, for an unknown cause. So the zero of these shifts is unsure by about that much, and those from the blank were mostly more negative than the measured ones. This layer's mean shift is negative from the blank and positive from the stack with no layer, so the calculation doesn't show which way it moves a threshold.", "threshold_shift_of_all_cells_V": {"mean": -0.247, "standard_error": 0.063, "cells": 122, "mean_from_the_stack_with_no_layer": 0.011}, "r2SCAN": {"vacuum_step_hafnia_less_silica_eV": -0.906, "slab_gap_eV": 3.08, "highest_filled_state_shares": {"O": 0.95, "Si": 0.0, "Hf": 0.05, "Nb": 0.0, "B": 0.0}, "lowest_empty_state_shares": {"O": 0.33, "Si": 0.01, "Hf": 0.02, "Nb": 0.62, "B": 0.01}, "threshold_shift_V": -0.239, "largest_force_left_eV_per_angstrom": 0.262, "dopants": {"B": {"effective_coordination_number": 2.99, "oxygen_bond_angstrom": 1.379, "share_of_its_oxygens_on_Si": 0.0, "share_of_its_oxygens_on_Hf": 0.17}, "Nb": {"effective_coordination_number": 4.4, "oxygen_bond_angstrom": 1.9, "share_of_its_oxygens_on_Si": 0.46, "share_of_its_oxygens_on_Hf": 0.31}}, "Si_O_Si_bridges": 39, "oxygens_on_one_Si": 20, "O_O_bonds": 0}, "structure_from_the_learned_potentials": {"cell_angstrom": [10.5, 10.5, 29.0], "elements": "O O O O O O O O O Si O O Si Si O Si Si Si O O O O O O O Si O O O O O Si O O O O O O O O O O Si Si Si O Si O O O Si O O O Si Si O O Si Si Si O Si O Si Si O O Si O Si Si O Hf O O Hf Hf Hf O O Hf Hf O O O O Hf O O O O Hf Hf Hf Hf Hf O O O O Hf Hf O O O Hf O Hf O O O Hf Hf O O Hf O O Hf O Hf O O O Hf Hf O O O O O O Hf O O O O O O O O O O O O Nb O B B O Nb O O O O O O O Nb Nb O O Nb O O O O Nb O", "tags": "01101110110101000101001000100111001000011100110111111101000100000100111121112212122111121122111111222112222212221121222222121221111122122212111111111111111111111111111111", "positions_angstrom": [[2.528, 2.356, 7.652], [2.683, 7.834, 10.794], [9.754, 0.374, 10.447], [9.384, 2.866, 5.379], [4.28, 0.732, 14.222], [9.411, 2.934, 11.315], [9.121, 4.007, 14.454], [5.701, 1.542, 8.037], [10.469, 4.53, 16.348], [1.688, 8.296, 9.619], [9.777, 0.232, 5.649], [7.352, 4.74, 11.387], [1.121, 2.605, 8.426], [7.073, 0.59, 14.453], [4.651, 5.591, 5.109], [5.046, 5.304, 8.264], [5.757, 1.38, 6.424], [10.348, 9.752, 9.454], [10.267, 6.33, 7.465], [1.766, 10.159, 14.17], [6.161, 8.542, 7.767], [0.676, 4.146, 8.269], [5.094, 6.977, 11.966], [8.3, 8.687, 6.097], [2.06, 7.514, 8.25], [2.782, 2.344, 6.033], [3.792, 9.0, 12.819], [6.246, 7.569, 5.324], [6.214, 5.723, 7.232], [0.08, 8.207, 10.042], [1.499, 9.905, 9.24], [8.377, 3.845, 10.486], [2.756, 3.814, 5.346], [6.211, 10.37, 5.95], [5.306, 1.923, 10.628], [10.495, 1.789, 7.585], [9.468, 9.701, 8.103], [2.093, 6.323, 5.94], [4.251, 1.66, 5.811], [4.982, 8.944, 10.253], [1.081, 2.197, 10.007], [7.07, 7.422, 10.216], [6.706, 8.83, 6.27], [8.045, 3.649, 5.966], [4.118, 8.206, 11.455], [3.21, 0.903, 12.082], [3.29, 5.213, 5.928], [3.36, 2.737, 15.609], [0.392, 1.296, 12.597], [4.853, 6.644, 9.139], [3.166, 10.387, 13.387], [5.385, 4.026, 9.155], [2.074, 4.654, 13.898], [7.559, 2.782, 9.575], [1.117, 7.121, 6.979], [3.933, 7.055, 16.364], [1.428, 1.684, 5.385], [7.371, 4.934, 5.137], [9.78, 4.975, 8.231], [10.451, 1.708, 11.089], [6.162, 5.963, 5.626], [6.855, 2.518, 5.989], [9.676, 9.382, 6.533], [8.59, 4.231, 7.406], [10.389, 1.69, 5.953], [5.83, 7.95, 9.248], [3.717, 4.89, 7.458], [0.492, 8.458, 6.287], [5.941, 8.997, 15.982], [9.182, 5.036, 9.72], [5.98, 2.532, 9.289], [7.119, 9.844, 18.68], [3.602, 9.212, 23.891], [0.146, 4.362, 18.436], [0.173, 2.854, 19.897], [3.603, 3.009, 20.024], [1.854, 2.812, 23.46], [1.854, 8.061, 23.458], [7.196, 4.456, 18.492], [7.105, 6.772, 23.827], [3.667, 0.407, 20.244], [3.603, 5.397, 22.36], [5.354, 8.06, 23.459], [8.5, 6.956, 15.158], [6.605, 1.158, 12.976], [10.382, 7.845, 17.032], [5.365, 7.485, 15.692], [0.107, 0.147, 22.359], [0.116, 8.114, 19.954], [1.821, 5.725, 18.275], [0.101, 3.962, 23.884], [5.352, 9.527, 22.071], [1.992, 1.788, 19.606], [5.339, 1.834, 19.769], [5.182, 6.97, 19.775], [10.227, 9.522, 18.531], [3.52, 4.436, 18.511], [8.856, 3.185, 18.196], [0.104, 6.773, 23.827], [3.605, 1.522, 23.833], [1.854, 4.276, 22.069], [4.622, 1.394, 16.578], [3.82, 9.575, 18.606], [8.856, 9.531, 22.067], [1.856, 1.55, 21.879], [8.857, 6.802, 21.872], [8.854, 2.81, 23.453], [0.104, 9.214, 23.884], [8.86, 1.815, 19.687], [7.101, 3.961, 23.88], [5.35, 1.548, 21.873], [7.105, 1.521, 23.824], [8.956, 6.889, 19.824], [1.908, 7.179, 19.689], [5.354, 6.799, 21.875], [5.718, 0.511, 18.281], [5.352, 2.811, 23.454], [8.853, 4.279, 22.065], [8.859, 1.551, 21.871], [0.103, 5.396, 22.358], [1.856, 6.798, 21.875], [7.104, 0.144, 22.358], [0.195, 0.38, 19.967], [3.604, 3.964, 23.886], [5.858, 8.772, 19.226], [7.103, 5.396, 22.358], [3.604, 0.146, 22.364], [0.084, 5.592, 20.203], [3.933, 7.46, 17.922], [1.821, 8.997, 18.318], [3.524, 5.667, 20.21], [3.038, 0.894, 17.907], [1.856, 9.525, 22.067], [8.855, 8.063, 23.455], [7.111, 5.899, 20.209], [3.603, 6.771, 23.83], [0.104, 1.522, 23.83], [5.351, 4.277, 22.064], [3.545, 8.239, 20.217], [7.104, 9.212, 23.884], [7.133, 0.344, 20.218], [8.736, 0.598, 14.371], [5.028, 2.943, 17.913], [6.583, 9.537, 14.57], [0.296, 2.491, 15.146], [8.813, 5.687, 18.258], [0.882, 8.52, 15.75], [8.378, 7.392, 12.83], [9.038, 7.561, 14.049], [10.164, 3.739, 15.355], [10.228, 8.22, 14.186], [6.939, 6.5, 11.922], [8.367, 8.68, 19.136], [7.026, 2.981, 19.92], [3.853, 5.43, 16.166], [4.668, 3.486, 13.134], [0.284, 10.299, 16.198], [5.384, 5.421, 18.468], [6.556, 5.535, 13.698], [0.078, 0.836, 14.438], [3.569, 4.239, 14.628], [7.083, 9.204, 17.072], [8.597, 0.377, 18.261], [4.89, 1.789, 12.46], [2.598, 7.687, 15.637], [6.919, 4.537, 16.432], [1.878, 3.219, 18.134], [4.557, 9.756, 16.473], [7.775, 5.216, 15.029], [6.448, 1.484, 15.619]]}, "structure_after_r2SCAN": {"cell_angstrom": [10.5, 10.5, 29.0], "elements": "O O O O O O O O O Si O O Si Si O Si Si Si O O O O O O O Si O O O O O Si O O O O O O O O O O Si Si Si O Si O O O Si O O O Si Si O O Si Si Si O Si O Si Si O O Si O Si Si O Hf O O Hf Hf Hf O O Hf Hf O O O O Hf O O O O Hf Hf Hf Hf Hf O O O O Hf Hf O O O Hf O Hf O O O Hf Hf O O Hf O O Hf O Hf O O O Hf Hf O O O O O O Hf O O O O O O O O O O O O Nb O B B O Nb O O O O O O O Nb Nb O O Nb O O O O Nb O", "tags": "01101110110101000101001000100111001000011100110111111101000100000100111121112212122111121122111111222112222212221121222222121221111122122212111111111111111111111111111111", "positions_angstrom": [[2.528, 2.356, 7.652], [2.708, 7.846, 10.795], [9.713, 0.381, 10.399], [9.384, 2.866, 5.379], [4.196, 0.91, 14.114], [9.394, 2.953, 11.291], [9.008, 3.899, 14.063], [5.701, 1.542, 8.037], [10.03, 4.596, 15.994], [1.699, 8.297, 9.626], [9.777, 0.232, 5.649], [7.346, 4.856, 11.342], [1.121, 2.605, 8.426], [6.922, 0.773, 14.305], [4.651, 5.591, 5.109], [5.046, 5.304, 8.264], [5.757, 1.38, 6.424], [10.342, 9.741, 9.458], [10.267, 6.33, 7.465], [1.776, 10.276, 14.256], [6.161, 8.542, 7.767], [0.676, 4.146, 8.269], [5.156, 7.117, 12.016], [8.3, 8.687, 6.097], [2.06, 7.514, 8.25], [2.782, 2.344, 6.033], [3.752, 9.142, 12.756], [6.246, 7.569, 5.324], [6.214, 5.723, 7.232], [0.092, 8.203, 10.05], [1.494, 9.904, 9.242], [8.348, 3.893, 10.506], [2.756, 3.814, 5.346], [6.211, 10.37, 5.95], [5.181, 1.916, 10.537], [10.495, 1.789, 7.585], [9.468, 9.701, 8.103], [2.093, 6.323, 5.94], [4.251, 1.66, 5.811], [4.968, 8.984, 10.206], [1.062, 2.191, 9.997], [7.11, 7.498, 10.166], [6.706, 8.83, 6.27], [8.045, 3.649, 5.966], [4.141, 8.283, 11.445], [3.054, 1.01, 12.033], [3.29, 5.213, 5.928], [3.098, 2.844, 15.395], [0.343, 1.233, 12.54], [4.864, 6.644, 9.141], [3.083, 10.501, 13.337], [5.378, 4.028, 9.139], [1.65, 4.699, 13.841], [7.529, 2.797, 9.616], [1.117, 7.121, 6.979], [3.846, 7.097, 16.081], [1.428, 1.684, 5.385], [7.371, 4.934, 5.137], [9.78, 4.975, 8.231], [10.403, 1.711, 11.054], [6.162, 5.963, 5.626], [6.855, 2.518, 5.989], [9.676, 9.382, 6.533], [8.59, 4.231, 7.406], [10.389, 1.69, 5.953], [5.843, 7.958, 9.251], [3.717, 4.89, 7.458], [0.492, 8.458, 6.287], [5.775, 9.102, 15.699], [9.193, 5.041, 9.712], [5.969, 2.54, 9.279], [6.904, 9.963, 18.41], [3.419, 9.338, 23.588], [-0.046, 4.453, 18.16], [-0.014, 2.987, 19.626], [3.408, 3.126, 19.724], [1.67, 2.937, 23.158], [1.671, 8.186, 23.156], [7.012, 4.58, 18.217], [6.922, 6.897, 23.524], [3.478, 0.518, 19.949], [3.419, 5.522, 22.058], [5.17, 8.185, 23.156], [8.723, 7.099, 14.94], [6.45, 1.466, 12.897], [10.166, 7.932, 16.815], [5.239, 7.584, 15.388], [-0.076, 0.272, 22.057], [-0.025, 8.251, 19.558], [1.635, 5.825, 17.931], [-0.082, 4.088, 23.582], [5.169, 9.652, 21.768], [1.806, 1.9, 19.309], [5.14, 1.95, 19.485], [4.993, 7.07, 19.48], [9.956, 9.702, 18.197], [3.344, 4.53, 18.197], [8.675, 3.307, 17.948], [-0.079, 6.898, 23.524], [3.421, 1.648, 23.53], [1.671, 4.402, 21.766], [4.432, 1.505, 16.294], [3.682, 9.681, 18.309], [8.672, 9.656, 21.764], [1.672, 1.675, 21.576], [8.673, 6.927, 21.57], [8.67, 2.935, 23.151], [-0.079, 9.34, 23.582], [8.653, 1.948, 19.413], [6.917, 4.086, 23.577], [5.167, 1.673, 21.57], [6.921, 1.646, 23.521], [8.795, 7.031, 19.513], [1.707, 7.224, 19.392], [5.17, 6.924, 21.573], [5.499, 0.597, 18.017], [5.168, 2.936, 23.151], [8.67, 4.405, 21.763], [8.676, 1.676, 21.568], [-0.08, 5.521, 22.056], [1.673, 6.924, 21.573], [6.92, 0.27, 22.055], [0.028, 0.503, 19.628], [3.42, 4.089, 23.584], [5.662, 8.887, 18.977], [6.919, 5.522, 22.056], [3.42, 0.271, 22.062], [-0.082, 5.721, 19.888], [3.84, 7.545, 17.626], [1.698, 9.037, 17.739], [3.322, 5.776, 19.897], [2.856, 0.995, 17.636], [1.673, 9.65, 21.764], [8.672, 8.188, 23.152], [6.946, 6.046, 19.896], [3.42, 6.897, 23.528], [-0.08, 1.647, 23.528], [5.168, 4.403, 21.762], [3.301, 8.354, 19.87], [6.921, 9.338, 23.581], [6.932, 0.47, 19.929], [8.567, 0.738, 14.247], [4.844, 3.048, 17.633], [6.419, 9.711, 14.326], [0.14, 2.449, 15.037], [8.641, 5.824, 17.938], [0.934, 8.684, 15.83], [8.397, 7.775, 12.706], [9.09, 7.937, 13.917], [9.982, 3.656, 15.014], [10.141, 8.806, 14.139], [7.023, 6.647, 11.952], [8.168, 8.829, 18.886], [6.83, 3.096, 19.643], [3.736, 5.469, 15.938], [4.347, 3.688, 12.896], [0.105, 10.469, 16.215], [5.199, 5.504, 18.211], [6.91, 5.749, 13.662], [-0.084, 0.749, 14.347], [3.229, 4.335, 14.408], [6.892, 9.284, 16.821], [8.349, 0.52, 17.978], [4.708, 1.962, 12.341], [2.487, 7.658, 15.364], [6.87, 4.679, 16.186], [1.668, 3.327, 17.83], [4.384, 9.849, 16.193], [8.109, 5.307, 15.046], [6.323, 1.599, 15.531]]}, "run_times": ["melt and quench of 2 cells with the learned potential PET-MAD, 64 runs (170 atoms): 2,084 to 5,626 s each on 4 vCPUs (AMD EPYC, Intel Xeon).", "r²SCAN relaxation, 126 runs (170 atoms): 123 to 1,141 s each on 16 vCPUs (AMD EPYC, Intel Xeon).", "HSE06 single point, 4 runs (170 atoms): 560 to 1,243 s each on 16 vCPUs (Intel Xeon)."]}